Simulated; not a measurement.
{"formula": "Ti6O11(OH)2", "space_group": "C2/m", "property": "spin–orbit splittings at the band edges", "method": {"name": "r²SCAN with spin–orbit coupling", "program": "dft", "known_error": "In our tests on 11 semiconductors with no atom heavier than tellurium, r²SCAN's split-off energies were typically 5% under the measured ones (in Carrier and Wei, arXiv:cond-mat/0403409), while its gaps are usually too narrow, and its spin splittings have had only one test against measurement (Sakano et al., arXiv:1205.3005)."}, "notes": ["The bands, and so the gap, were made self-consistent with spin–orbit coupling, with no atom moved.", "The crystal has an inversion, which with time reversal keeps every level twofold, so no band's spins are split.", "Coordinates of k are in the reciprocal axes of the conventional cell.", "The remaining notes are on the crystal's structure and ground state.", "In a wide-gap oxide of Ti, V, Nb, Ta, Mo or W, the gap in r²SCAN is typically 0 to 15% below the measured edge of absorption, by our tests."], "structure": {"cell": {"a": 14.744, "b": 3.732, "c": 9.311, "beta": 97.46}, "sites": [["Ti", "4i", 0.1147, 0, 0.0914], ["Ti", "4i", 0.1656, 0, 0.4473], ["Ti", "4i", 0.2284, 0, 0.7712], ["O", "2a", 0, 0, 0], ["O", "4i", 0.0636, 0, 0.3009], ["O", "4i", 0.1249, 0, 0.6178], ["O", "4i", 0.1703, 0, 0.9233], ["O", "4i", 0.237, 0, 0.2505], ["O", "4i", 0.2971, 0, 0.5654], ["O", "4i", 0.357, 0, 0.8747], ["H", "4i", 0.0009, 0, 0.6859]], "relaxed_in": "r²SCAN", "starting_structure": "a calculated one from the Materials Project"}, "values": {"r²SCAN_gap_without_the_coupling_eV": 3.43, "r²SCAN_gap_with_the_coupling_eV": 3.42, "valence_top_at": "near k = (0.96, 0.29, 0)", "conduction_bottom_at": "zone-boundary point k = (1, 0, 0)", "valence_spin_splitting_meV": 0, "valence_spin_splitting_coefficient_α_eV_Å": 0, "conduction_spin_splitting_meV": 0, "conduction_spin_splitting_coefficient_α_eV_Å": 0}, "ground_state": {"method": "r²SCAN", "program": "dft", "energy_above_hull_meV_per_atom": 36, "magnetic_order": "none"}, "notes_on_the_results": {"notes": ["Without the coupling, neither edge is a threefold level that lies clear of the other bands, so no split-off energy is given."]}, "run_times": {"this_property": ["r²SCAN+SOC single point with band energies (21 atoms, 40 k-points, with a search for the band edges over many further k-points): 17 s on 16 vCPUs (AMD EPYC)."]}}